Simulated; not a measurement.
{"formula": "Zr2FeCo3", "space_group": "R-3m", "property": "magnetocrystalline anisotropy and orbital moments", "method": {"name": "r²SCAN with spin–orbit coupling, in the projected form, by second variation, summed by tetrahedra, without the spins' canting", "program": "dft", "known_error": "On 20 ferromagnetic metals in our tests, given their measured structures and orders, it had the measured easy direction for 16 and the anisotropy constant within a factor of two for 10, but another order can reverse its sign. r²SCAN has no unique form for spins that can tilt. On 60 random magnets with small cells, in the DFT code but with smearing, older PAW data and coarser k-meshes, the spin–orbit part in its multicollinear form, which we trust less, differed from the projected form's by a median of 21%, and had the other sign for 6."}, "notes": ["The anisotropy is for 0 K, and includes the dipolar energy. We haven't tested the orbital moments against measurements.", "The remaining notes are on the crystal's structure and ground state.", "r²SCAN puts the magnetic metals Cr, Fe and Co too low in energy beside many of their compounds, so one that has been made can seem unstable, most of all where that element is among its competing phases.", "r²SCAN can give a metal moments that are too large, or that the real one lacks, and can choose the wrong order."], "values": {"anisotropy_constant_MJ_per_m3": -0.067, "anisotropy_energy_meV_per_magnetic_atom": -0.009, "easy_plane_at_right_angles_to": "c", "direction_is_clear_of_the_k_point_error": true, "field_that_turns_it_out_of_the_plane_T": 0.24, "spin_magnetisation_T": 0.71, "orbital_moments_μB": {"spins along c": {"Zr": -0.024, "Fe": 0.056, "Co": 0.086}, "spins along a": {"Zr": -0.024, "Fe": 0.051, "Co": 0.084}}}, "structure": {"cell": {"a": 5.003, "c": 11.851}, "sites": [["Zr", "6c", 0, 0, 0.3735], ["Fe", "3a", 0, 0, 0], ["Co", "9d", 0.5, 0, 0.5]], "relaxed_in": "r²SCAN", "starting_structure": "a calculated one from the Materials Project"}, "ground_state": {"method": "r²SCAN", "program": "dft", "energy_above_hull_meV_per_atom": 68, "magnetic_order": "ferromagnetic"}, "notes_on_the_results": {"notes": ["Spin–orbit coupling is added to the collinear state by second variation. In r²SCAN the spin moments within atomic spheres are Zr −0.42, Fe 2.64, Co 1.48 μB. The magnetic atoms are taken to be those of Fe and Co.", "The spins lie in the plane at right angles to c. Along c they cost 0.0090 meV per magnetic atom more, so K = −0.067 MJ/m³, to within about 0.018 from the k-points and how they are summed.", "In meV per magnetic atom, the energy along a less that along c is made of −0.0189 from spin–orbit coupling in second variation with smearing, −0.0040 from removing the smearing and +0.0138 from the dipolar fields between the atoms (without a sample's shape). Half the change in each element's spin–orbit energy is Zr −0.0232, Fe −0.0271, Co +0.0280. That splits what two elements cause together equally between them, and would add up to the first part if second order were exact.", "Orbital moments are means over a site's atoms, projected on orthogonalised (Löwdin) atomic orbitals, in second variation, and positive where parallel to the atom's spin.", "As a magnet it has no easy axis, and so no magnetic hardness.", "The dipolar part is summed over the spin density of the run without spin–orbit coupling. It leaves out each atom's field on itself, taking an atom to be all the points that lie nearest to it. With touching spheres as the atoms, it would be +0.0137 meV per magnetic atom, in place of +0.0138.", "In its projected form, r²SCAN sees the spin density only along the direction that is being tested, so a tilt of the spins away from that direction has no exchange field. Symmetry lets the spins cant when they lie along some of these directions. The projected form leaves out the energy of that canting, which can exceed the whole anisotropy, and reverse its sign.", "The finest k-mesh has 4,096 points. The directions' energies are summed on it by tetrahedra, which have no smearing but converge more slowly with the k-mesh. The density, the spin and orbital moments and the elements' shares have a Gaussian smearing of 0.1 eV. The PAW data and the cutoff, of 561 eV, are the defaults of the DFT code."]}, "run_times": {"this_property": ["r²SCAN single point (6 atoms, 8×8×8 k-mesh, spin-polarised): 38 s on 4 vCPUs (Intel Xeon).", "NumPy and SciPy, dipolar sum over the spin density: 6 s on 4 vCPUs (Intel Xeon).", "r²SCAN single point with force-theorem magnetic anisotropy, continued from the converged state (6 atoms, 8×8×8 k-mesh, 16×16×16 k-mesh for the non-self-consistent bands, spin-polarised): 4.8 min on 4 vCPUs (Intel Xeon).", "Together these used 22 vCPU-minutes."]}}